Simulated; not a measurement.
{"formula": "NbNi3", "space_group": "I4/mmm", "property": "Bader charges", "method": {"name": "r²SCAN, with Bader's analysis of the density", "program": "our DFT code", "known_error": "In our tests on over 100 crystals, our DFT code's and VASP's mean charges of an element differed by 0.01 e in the median, and by about 0.3 e at most, in perchlorates, where our DFT code's match a calculation with all the electrons."}, "notes": ["A Bader charge is not an oxidation state: in a salt it's usually smaller, and in an alloy it also counts how the atoms share the space.", "Our own script averages the atoms' charges, and gives any maximum of the density on a bond between two like atoms of a non-metal or metalloid to those atoms.", "Electrons between the atoms, as in an electride, count as an atom's unless the density has a maximum there.", "The remaining notes are on the crystal's structure and ground state.", "A real form can lie above another if it is made at high pressure or temperature. DFT can also misrank two forms, as r²SCAN puts rutile above anatase, and hcp Co above bcc."], "structure": {"cell": {"a": 3.606, "c": 7.416}, "sites": [["Nb", "2a", 0, 0, 0], ["Ni", "2b", 0, 0, 0.5], ["Ni", "4d", 0, 0.5, 0.25]], "relaxed_in": "r²SCAN", "starting_structure": "a calculated one from the Materials Project"}, "values": {"mean_charges_e": {"Nb": 1.25, "Ni": -0.42}, "mean_basin_volumes_Å3": {"Nb": 12.3, "Ni": 12.0}}, "ground_state": {"method": "r²SCAN", "program": "our DFT code", "energy_above_hull_meV_per_atom": 7, "magnetic_order": "none"}, "notes_on_the_results": {"notes": ["The remaining notes are on the crystal's structure and ground state.", "The crystal lies 7 meV per atom above another structure of this formula, a measured one (COD 1522733) in space group Pmmn."]}, "run_times": {"this_property": ["Our DFT code, r²SCAN single point with Bader charges (4 atoms, 4,500 k-points): 8 s on 4 vCPUs (AMD EPYC)."]}}